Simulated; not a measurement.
{"formula": "Hf3Zr3CrBi2", "space_group": "P-62m", "property": "orbital make-up of the electronic states", "method": {"name": "r²SCAN, with Löwdin's projections of the states", "program": "our DFT code", "known_error": "In our tests on 61 crystals, our DFT code and VASP agreed within 0.05 eV on a centre and 1 point on a share nine times in ten, but another choice of orbitals often changes a share by 10 to 60% of itself, and typically moves a centre by 0.1 eV, or by 0.3 for an early metal's d and 0.7 for a metal's p."}, "notes": ["Our DFT code projects the states on free atoms' orbitals, made orthogonal by Löwdin's method, and our own script averages over energy, so counts and shares are approximate.", "A shell's centre is the mean energy of the middle 80% of its filled states, over all its element's atoms, and its marks are the means around their 10% and 90% points. Its count includes its share of the bonds, so a formally empty shell has one too.", "Energies are from the Fermi level, and states are counted down to −17 eV. A shell may have gaps between its marks, so its centre is a mean and needn't be a level. Weight in a distant band can pull a mark far out, and the centre too.", "Densities of states are of both spins, and are converged to about 5%, except beside narrow peaks and in dips. Those at the Fermi level are averaged over about 0.1 eV, so beside a steep edge they take in its tail.", "The rest of the states lies in shells that aren't named, such as most elements' outer s, or in no orbital, as between the atoms. Most metals' empty p shells aren't projected on, so their neighbours' counts and shares take in part of that weight.", "These states are calculated without spin–orbit coupling, which would split Bi 6p and Hf 5d.", "The remaining notes are on the crystal's structure and ground state.", "r²SCAN puts the magnetic metals Cr, Fe and Co too low in energy beside many of their compounds, so one that has been made can seem unstable, most of all where that element is among its competing phases.", "r²SCAN can give a metal moments that are too large, or that the real one lacks, and can choose the wrong order."], "caution": "The crystal's structure or ground state is in some doubt; see the notes after the results.", "structure": {"cell": {"a": 7.801, "c": 3.827}, "sites": [["Hf", "3f", 0.2356, 0, 0], ["Zr", "3g", 0.608, 0, 0.5], ["Cr", "1b", 0, 0, 0.5], ["Bi", "2c", "1/3", "2/3", 0]], "relaxed_in": "r²SCAN", "starting_structure": "a calculated one from the Open Quantum Materials Database"}, "values": {"filled_shells": {"Hf 5d": {"electrons_per_atom": 3.1, "centre_eV": -1.7, "lower_mark_eV": -3.9, "upper_mark_eV": -0.4}, "Zr 4d": {"electrons_per_atom": 3.1, "centre_eV": -1.73, "lower_mark_eV": -4.7, "upper_mark_eV": -0.3}, "Cr 3d": {"electrons_per_atom": 5.0, "centre_eV": -1.98, "lower_mark_eV": -2.8, "upper_mark_eV": -0.6}, "Bi 6s": {"electrons_per_atom": 1.6, "centre_eV": -11.9, "lower_mark_eV": -12.4, "upper_mark_eV": -9.9}, "Bi 6p": {"electrons_per_atom": 3.6, "centre_eV": -3.62, "lower_mark_eV": -5.2, "upper_mark_eV": -1.6}}, "states_at_the_fermi_level_per_eV_per_atom": 0.68, "mean_states_per_eV_per_atom_in_ranges_from_the_fermi_level": {"−1.5 to 0 eV": 0.92, "−0.3 to 0 eV": 0.76, "0 to 0.3 eV": 0.52, "0 to 1.5 eV": 0.77}, "shares_at_the_fermi_level_percent": {"Zr 4d": 45, "Hf 5d": 33, "Cr 3d": 12, "Bi 6p": 2, "the rest": 8}, "states_at_the_fermi_level_per_eV_per_atom_of_its_element": {"Hf 5d": 0.68, "Zr 4d": 0.92, "Cr 3d": 0.72, "Bi 6s": 0.004, "Bi 6p": 0.075}}, "ground_state": {"method": "r²SCAN", "program": "our DFT code", "energy_above_hull_meV_per_atom": 2, "magnetic_order": "ferromagnetic", "kind_of_order_is_decided_in_this_method": false}, "notes_on_the_results": {"notes": ["Within 1.5 eV of the Fermi level the density of states, per eV and atom and averaged over about 0.1 eV, is highest (1.16) at −1.45 eV. It stays above half of that from −2.68 to +0.08 eV, which reaches beyond those 1.5 eV. Within 1.5 eV of the Fermi level it is lowest (0.46) at +0.20 eV.", "The remaining notes are on the crystal's structure and ground state.", "The magnetic order is undecided, since the lowest states are too close to rank with confidence."]}, "run_times": {"this_property": ["Our DFT code, r²SCAN single point with density of states (9 atoms, 324 k-points, 1,700-point k-mesh for the density of states, spin-polarised): 2.0 min on 16 vCPUs (Intel Xeon)."]}}